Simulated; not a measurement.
{"formula": "TiFeRhGa", "space_group": "F-43m", "property": "phonon spectrum", "method": {"name": "harmonic phonons by finite displacements in r²SCAN", "program": "The DFT code for the forces and phonopy 4.13 for the interpolation, with our own scripts for the force constants and sums", "known_error": "In our tests on crystals that r²SCAN makes magnetic metals, the highest optical frequency at Γ, without any longitudinal shift, was typically 4% from the measured one and at worst 19% (12 crystals), but it gave a stable ferromagnet (hcp Co) a large imaginary mode in two programs."}, "notes": ["The force constants are from frozen waves at 4 distinct wavevectors, on a superlattice that is at least 8 Å across.", "Its magnetic state has less symmetry than its space group, as has any distortion that comes with it, which can split modes, and where it makes two kinds of one named point, the softer is listed.", "The electrons are smeared by 0.15 eV, which weakens any anomaly that comes from the Fermi surface.", "On a superlattice under 10 Å across the displacements may be off by 5% or more, since it has few of the long waves on which they rest.", "The sums over the modes are given whether or not the crystal survives to each temperature, and leave out anharmonicity, thermal expansion, the electrons' part and the spins' part.", "The k-points can move a metal's low modes far: in our tests a denser mesh raised one by half in one metal, and made a large imaginary one real in another.", "The spectrum is that of this magnetic state, and weak moments that the real metal lacks could hide an instability.", "An instability that the Fermi surface causes between the calculated wavevectors could be missed, as could a weak one to a uniform strain.", "The Debye temperature is that of a Debye spectrum with the same mean frequency, and can lie far from the usual one, which rests on the sound waves.", "The dispersion's lines are in the reciprocal axes of the conventional cell, and run from Γ up to the wave that doubles the primitive cell. A point with * is interpolated, which is least sure for the lowest branches, and can make a real mode imaginary. On a superlattice under 10 Å across, a low mode with * can be off by half or more, as one was in our test of HfVGe. The moments make some equivalent directions unlike. Each line is only one of those, and its indices don't say which.", "The remaining notes are on the crystal's structure and ground state.", "r²SCAN puts the magnetic metals Cr, Fe and Co too low in energy beside many of their compounds, so one that has been made can seem unstable, most of all where that element is among its competing phases.", "r²SCAN can give a metal moments that are too large, or that the real one lacks, and can choose the wrong order."], "caution": "Some of these results are doubtful; see the notes after them.", "structure": {"cell": {"a": 5.943}, "sites": [["Ti", "4a", 0, 0, 0], ["Fe", "4c", 0.25, 0.25, 0.25], ["Rh", "4d", 0.75, 0.75, 0.75], ["Ga", "4b", 0.5, 0.5, 0.5]], "relaxed_in": "r²SCAN", "starting_structure": "a calculated one from the Open Quantum Materials Database"}, "values": {"has_imaginary_modes": false, "highest_frequency_cm-1": 325, "optical_frequencies_at_gamma_cm-1": [222, 222, 222, 243, 245, 245, 259, 259, 259], "frequencies_at_zone_boundary_cm-1": {"L": [129, 130, 176, 176, 179, 215, 242, 242, 250, 258, 260, 292], "X": [139, 139, 176, 184, 185, 196, 209, 209, 248, 280, 280, 325]}, "dispersion_cm-1": {"(ζ, 0, 0)": {"ζ = 0": [0, 0, 0, 222, 222, 222, 243, 245, 245, 259, 259, 259], "ζ = 1/4*": [50, 51, 89, 211, 213, 218, 240, 242, 244, 263, 265, 268], "ζ = 1/2*": [96, 98, 159, 190, 194, 205, 233, 236, 237, 271, 272, 291], "ζ = 3/4*": [130, 132, 177, 181, 181, 197, 222, 222, 238, 278, 278, 315], "ζ = 1": [139, 139, 176, 184, 185, 196, 209, 209, 248, 280, 280, 325]}, "(ζ, ζ, 0)": {"ζ = 0": [0, 0, 0, 222, 222, 222, 243, 245, 245, 259, 259, 259], "ζ = 1/4*": [70, 74, 118, 205, 209, 218, 232, 242, 247, 260, 267, 274], "ζ = 1/2*": [122, 126, 172, 186, 201, 213, 216, 233, 244, 270, 281, 283], "ζ = 3/4*": [137, 149, 174, 181, 187, 207, 208, 222, 250, 276, 277, 310], "ζ = 1": [139, 139, 176, 184, 185, 196, 209, 209, 248, 280, 280, 325]}, "(ζ, ζ, ζ)": {"ζ = 0": [0, 0, 0, 222, 222, 222, 243, 245, 245, 259, 259, 259], "ζ = 1/8*": [46, 47, 75, 214, 218, 218, 241, 242, 247, 260, 261, 267], "ζ = 1/4*": [86, 87, 136, 204, 205, 206, 239, 240, 248, 260, 261, 280], "ζ = 3/8*": [116, 118, 170, 186, 186, 211, 241, 241, 248, 259, 260, 289], "ζ = 1/2": [129, 130, 176, 176, 179, 215, 242, 242, 250, 258, 260, 292]}}, "density_of_states": {"bin_width_cm-1": 20, "percent_of_modes": [0, 0, 0, 1, 1, 3, 9, 4, 10, 13, 13, 13, 9, 15, 8, 2, 0]}, "mean_frequency_cm-1": 211, "mean_frequency_by_element_cm-1": {"Ti": 251, "Fe": 219, "Rh": 182, "Ga": 192}, "debye_temperature_of_the_mean_frequency_K": 405, "widest_gap_cm-1": 0, "zero_point_energy_meV_per_atom": 39.3, "vibrational_free_energy_meV_per_atom": {"50 K": 39, "100 K": 37, "200 K": 25, "298 K": 2, "600 K": -110, "1000 K": -318}, "vibrational_entropy_J_per_K_mol_atoms": {"50 K": 1.0, "100 K": 6.2, "200 K": 17.9, "298 K": 26.6, "600 K": 43.2, "1000 K": 55.8}, "isochoric_heat_capacity_J_per_K_mol_atoms": {"50 K": 3.3, "100 K": 12.4, "200 K": 20.5, "298 K": 22.8, "600 K": 24.4, "1000 K": 24.7}, "isochoric_specific_heat_at_298_K_J_per_g_K": 0.33, "mean_on_site_force_constant_N_per_m": {"Ti": 185, "Fe": 163, "Rh": 219, "Ga": 163}, "rms_displacement_along_one_axis_at_298_K_Å": {"Ti": 0.059, "Fe": 0.06, "Rh": 0.056, "Ga": 0.063}, "rms_displacement_along_one_axis_at_0_K_Å": {"Ti": 0.039, "Fe": 0.038, "Rh": 0.032, "Ga": 0.037}}, "ground_state": {"method": "r²SCAN", "program": "dft", "energy_above_hull_meV_per_atom": 26, "magnetic_order": "antiferromagnetic"}, "notes_on_the_results": {"notes": ["The zone's boundary is listed only where a wave doubles the cell. The softest mode there has 59% of its kinetic energy on Rh and 31% on Ga, and moves the atoms mostly across the wavevector. Rh moves furthest.", "The spectrum has no gap wider than 6 cm⁻¹.", "It's calculated as a metal, without LO–TO splitting, so if the real crystal has a gap, the top of each band of modes may be too low.", "The forces are those of its calculated antiferromagnetic order at 0 K."]}, "run_times": {"this_property": ["r²SCAN single point, 29 runs (spin-polarised): from 49 s (8 atoms, 1,372 k-points) to 6.8 min (16 atoms, 686 k-points) on 16 vCPUs (AMD EPYC), summing to 1.8 h.", "phonopy, phonon spectrum and thermal properties from given force constants (4 atoms): 2 s on 4 vCPUs (Intel Xeon).", "phonopy, phonon density of states from given force constants (4 atoms): 2 s on 4 vCPUs (Intel Xeon).", "phonopy, phonon dispersion from given force constants (4 atoms): 1 s on 4 vCPUs (Intel Xeon).", "Together these used 28 vCPU-hours."]}}